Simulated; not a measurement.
{"formula": "ZrBe2", "space_group": "P6/mmm", "property": "dilute substitutional solute", "of": {"solute": "Al"}, "method": {"name": "r²SCAN supercell, relaxed in a fixed cell and corrected for its strain", "program": "dft", "known_error": "In pure non-magnetic metals, plain r²SCAN missed 22 measured heats of solution by 0.13 eV on average and up to 0.5, 32 changes of volume by 0.6 Å³ and up to 3.8, with transition metals' the worst, and 18 bindings with a vacancy by 0.07 eV and up to 0.2, and all three heats at saturation were 0.3 to 0.7 eV too high; no compound was checked."}, "notes": ["One atom of Al took the place of one of Be or Zr in a supercell of 48 atoms that repeats every 9.3 Å, and the atoms were relaxed in the fixed cell. Each of two unlike sites was calculated."], "caution": "The crystal's structure or ground state is in some doubt; see the notes after the results.", "structure": {"cell": {"a": 3.816, "c": 3.247}, "sites": [["Zr", "1a", 0, 0, 0], ["Be", "2d", "1/3", "2/3", 0.5]], "relaxed_in": "r²SCAN", "starting_structure": "a calculated one from the Materials Project"}, "values": {"heat_of_solution_from_its_element_eV": null, "heat_of_solution_at_saturation_eV": null, "change_of_volume_Å3_per_solute_atom": null, "strongest_binding_with_a_neighbouring_vacancy_eV": null}, "ground_state": {"method": "r²SCAN", "program": "dft", "energy_above_hull_meV_per_atom": 23, "magnetic_order": "none"}, "notes_on_the_results": {"notes": ["With the Al on Be, a check fails. The crystal itself has a lower form, into which the defect lets it relax. With the atom put back, the supercell of 48 atoms relaxes to 5 meV per atom under the crystal, or 0.24 eV in all. There Be has moved furthest, by 0.11 Å, and to within 0.1 Å the space group is P6_3/mmc. In a metal, so small a gain may come from the sampling of k-points. So the numbers below are only as calculated, and none counts as a value.", "Its heat of solution on Be is −0.77 eV, counted from fcc Al (space group Fm-3m), so dissolving it gives off heat. By these energies the host lies above a mixture of other phases, and so can't grow in equilibrium. The conditions that those would set stand in for its growth, with a chemical potential, counted from the element at 0 K, of −0.31 eV for Be. The heat would be 1.08 eV on Zr. At saturation the heat on Be is 0.47 eV, with chemical potentials, counted from the elements at 0 K, of −1.24 eV for Al and −0.31 eV for Be, in equilibrium with elemental Zr, solid ZrBe₅ from the Materials Project and solid Zr₃Al from the Materials Project. The higher the heat at saturation, the less dissolves. The host lies 23 meV per atom above its competing phases of other formulas, and is taken as level with them for the chemical potentials, which is a convention: setting them by the host and some of those phases could move a heat by many times that much.", "With the Al on Be, relaxing moves the nearest atoms: 3 Be by 0.09 Å outwards. The Al ends 0.06 Å off the site, and as nearest neighbours has 3 Be at 2.30 Å. By the cell's stress and the host's bulk modulus, each atom of Al would swell the crystal by 7.3 Å³, or 54% of a mean atom's volume. For the fixed cell's strain, 0.02 eV has been taken off its energy there. The solute is set against the supercell relaxed without it, which lies 0.24 eV under the undistorted crystal. This state has no moments, and no run started with one on the solute.", "On Zr the Al would change the volume by −6.7 Å³, and has 12 Be at 2.76 to 2.80 Å and 2 Zr at 3.25 Å.", "Its binding energy with a vacancy of Be at 2.20 Å is 0.16 eV, so they attract. There the Al, which is on Be, moves 0.16 Å towards the empty site. That is counted from the solute and the vacancy in cells of their own, with every cell corrected for its strain. Each cell is also set against the host as that relaxes once the cell's defects are undone. Against the undistorted host, the binding of 0.16 eV would be −0.08 eV.", "No site between the atoms was calculated. Each cell was relaxed again after the Al, or a lone vacancy's neighbour, had been pushed 0.3 Å off its place, so that no symmetry could hold it. That lowered the cell's energy by 0.14 eV for the lone Al on Be, and the results above are for that form. That relaxation also gained 0.08 eV for the lone vacancy of Be, but a later run or check failed there, so the results above leave that out. A lower form may still have been missed. Zero-point motion and the entropy of vibrations are left out.", "The remaining notes are on the crystal's structure and ground state.", "Learned potentials relaxed some other structures of this formula and put them higher, and DFT didn't calculate them, so one may still be lower."]}, "run_times": {"this_property": ["Choice of a supercell: 2 s on 16 vCPUs (AMD EPYC).", "r²SCAN single point, 17 runs: from 12 s (3 atoms, 3,920 k-points) to 4.4 min (48 atoms, 245 k-points) on 16 vCPUs (Intel Xeon), summing to 24 min.", "r²SCAN relaxation in a fixed cell, 14 runs (3×3×3 k-mesh): from 18 s (48 atoms, 4 steps) to 64 s (47 atoms, 7 steps) on 16 vCPUs (Intel Xeon), summing to 8.4 min.", "Together these used 8.6 vCPU-hours.", "Its runs, timed or not, include those on the perfect crystal, but not any shared ones behind its elements' energies and its competing phases."]}}